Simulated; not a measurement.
{"formula": "InN", "crystal": "InN", "space_group": "P6_3mc", "property": "how much a point defect lowers the lattice thermal conductivity", "of": {"defect": "As on N's site", "site": "2b (0.3333, 0.6667, 0.3772)", "charge": 1, "unpaired_electrons": 1, "masses_amu": {"As": 74.9, "N": 14.0}, "1e20_per_cm3_as_percent_of_the_atoms": 0.16}, "method": {"programs": "VASP 6.6.1, with our own scripts for the relaxations and force constants", "steps": ["The defect's spin and starting structure were taken from a separate search of ours in VASP, among several structures.", "The aim was to relax it in r²SCAN in supercells of 72 and 192 sites, and in HSE06 and PBEsol in 72, in a uniform background charge, and to take its force constants from moving the nearby atoms by ±0.02 Å, for its scattering of phonons. The runs have a cutoff of 420 eV and one k-point, away from Γ, but for r²SCAN's relaxation in the small supercell, which has 3 symmetric ones."], "sites_in_the_supercells": {"small": 72, "large": 192}}, "no_result": "Relaxed in r²SCAN, in the large supercell, its highest filled level lies only 0.10 eV below the lowest empty one of that spin. Its vibrations would then mix those levels, which force constants don't describe.", "structure": {"host": {"cell_in_Å": {"r²SCAN": {"a": 3.552, "c": 5.729}, "HSE06": {"a": 3.541, "c": 5.712}, "PBEsol": {"a": 3.538, "c": 5.716}}, "sites_in_r²SCAN": [["In", "2b", 0.3333, 0.6667, -0.0022], ["N", "2b", 0.3333, 0.6667, 0.3772]], "starting_structure": "a measured one from the Crystallography Open Database"}}, "notes": ["VASP prints its BRMIX warning once in a charged cell's first, rough run, since that starts from neutral atoms' density. That one is harmless."], "run_times": ["r²SCAN relaxation in VASP, 5 runs (72 to 192 atoms): 244 to 6,193 s each on 32 vCPUs (AMD EPYC).", "r²SCAN force constants in VASP, 6 runs (72 atoms): 1,306 to 4,469 s each on 32 vCPUs (AMD EPYC, Intel Xeon).", "the change in the force constants, and the supercell's stability, 2 runs: 2 s each on 4 vCPUs (AMD EPYC, Intel Xeon).", "HSE06 relaxation in VASP, 3 runs (72 atoms): 841 to 2,322 s each on 32 vCPUs (AMD EPYC, Intel Xeon).", "PBEsol relaxation in VASP (72 atoms): 362 s on 16 vCPUs (Intel Xeon).", "PBEsol force constants in VASP, 2 runs (72 atoms): 1,265 to 1,628 s each on 16 vCPUs (AMD EPYC, Intel Xeon)."]}